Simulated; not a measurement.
{"formula": "MgSn2O5", "space_group": "Cmcm", "property": "infrared spectrum", "method": {"name": "r²SCAN, from the harmonic vibrations at Γ and the Born charges", "program": "dft", "known_error": "In our tests of r²SCAN on 200 measured infrared and Raman lines of 41 crystals, half of the frequencies were within 1.6% and nine in ten within 7%, soft ones worst, but no intensity was compared with a measurement."}, "notes": ["By symmetry, the optical modes are 8Ag + 5B1g + 3B2g + 8B3g, seen in Raman spectra alone; 7B1u + 7B2u + 4B3u, seen in infrared spectra alone; and 3Au, seen in neither.", "Only a few kinds of bond are examined in naming a mode's motion, so it may also stretch others.", "The lines are at their harmonic, transverse frequencies. Stability away from Γ wasn't calculated. Intensities are areas, averaged over directions and for a mole of the formula as it's written. A relative one has the largest as 100, and is null where symmetry forbids the line. Brackets give the direction of the field that is absorbed. Only the main shares of the kinetic energy are given.", "The values leave out spin–orbit coupling.", "The remaining notes are on the crystal's structure and ground state.", "The gap in r²SCAN is typically 20 to 30% too narrow, by our tests."], "caution": "Some of these results are doubtful; see the notes after them.", "values": {"infrared_active_lines": 18, "strongest_line_cm-1": 412, "its_intensity_km_per_mol": 988, "total_intensity_km_per_mol": 5311, "highest_polar_longitudinal_frequency_cm-1": 766, "lines": [{"frequency_cm-1": 88, "symmetry": "B1u (∥ c)", "relative_intensity": 1, "raman_active": false, "kinetic_energy": "Sn 78%, O 21%"}, {"frequency_cm-1": 93, "symmetry": "Au", "relative_intensity": null, "raman_active": false, "kinetic_energy": "Sn 81%, O 19%"}, {"frequency_cm-1": 125, "symmetry": "B2g", "relative_intensity": null, "raman_active": true, "kinetic_energy": "O 87%"}, {"frequency_cm-1": 138, "symmetry": "B1g", "relative_intensity": null, "raman_active": true, "kinetic_energy": "Sn 79%"}, {"frequency_cm-1": 152, "symmetry": "B3g", "relative_intensity": null, "raman_active": true, "kinetic_energy": "Sn 90%"}, {"frequency_cm-1": 155, "symmetry": "B1g", "relative_intensity": null, "raman_active": true, "kinetic_energy": "O 91%"}, {"frequency_cm-1": 161, "symmetry": "B2u (∥ b)", "relative_intensity": 0, "raman_active": false, "kinetic_energy": "Sn 76%, O 23%"}, {"frequency_cm-1": 166, "symmetry": "B2g", "relative_intensity": null, "raman_active": true, "kinetic_energy": "Sn 84%, O 16%"}, {"frequency_cm-1": 194, "symmetry": "Ag", "relative_intensity": null, "raman_active": true, "kinetic_energy": "Sn 52%, Mg 27%, O 21%"}, {"frequency_cm-1": 203, "symmetry": "Ag", "relative_intensity": null, "raman_active": true, "kinetic_energy": "Sn 94%"}, {"frequency_cm-1": 219, "symmetry": "B3u (∥ a)", "relative_intensity": 0, "raman_active": false, "kinetic_energy": "Mg 67%, Sn 17%, O 15%"}, {"frequency_cm-1": 225, "symmetry": "Au", "relative_intensity": null, "raman_active": false, "kinetic_energy": "O 88%"}, {"frequency_cm-1": 233, "symmetry": "B1g", "relative_intensity": null, "raman_active": true, "kinetic_energy": "Mg 74%"}, {"frequency_cm-1": 248, "symmetry": "B3u (∥ a)", "relative_intensity": 29, "raman_active": false, "kinetic_energy": "O 78%, Mg 20%"}, {"frequency_cm-1": 254, "symmetry": "B3g", "relative_intensity": null, "raman_active": true, "kinetic_energy": "Sn 75%, O 25%"}, {"frequency_cm-1": 263, "symmetry": "B1u (∥ c)", "relative_intensity": 66, "raman_active": false, "kinetic_energy": "O 85%", "motion": "stretches Mg–O and Sn–O"}, {"frequency_cm-1": 311, "symmetry": "B3g", "relative_intensity": null, "raman_active": true, "kinetic_energy": "O 60%, Mg 28%"}, {"frequency_cm-1": 314, "symmetry": "Ag", "relative_intensity": null, "raman_active": true, "kinetic_energy": "O 79%, Mg 19%", "motion": "stretches Mg–O"}, {"frequency_cm-1": 325, "symmetry": "B2u (∥ b)", "relative_intensity": 5, "raman_active": false, "kinetic_energy": "Mg 66%, Sn 20%"}, {"frequency_cm-1": 353, "symmetry": "B1u (∥ c)", "relative_intensity": 0, "raman_active": false, "kinetic_energy": "O 43%, Mg 39%, Sn 18%", "motion": "stretches Sn–O and Mg–O"}, {"frequency_cm-1": 353, "symmetry": "B2u (∥ b)", "relative_intensity": 19, "raman_active": false, "kinetic_energy": "O 98%"}, {"frequency_cm-1": 356, "symmetry": "B3g", "relative_intensity": null, "raman_active": true, "kinetic_energy": "Mg 57%, O 34%", "motion": "stretches Mg–O"}, {"frequency_cm-1": 373, "symmetry": "B3u (∥ a)", "relative_intensity": 63, "raman_active": false, "kinetic_energy": "O 89%", "motion": "stretches Mg–O"}, {"frequency_cm-1": 374, "symmetry": "B1u (∥ c)", "relative_intensity": 4, "raman_active": false, "kinetic_energy": "O 49%, Mg 33%, Sn 18%"}, {"frequency_cm-1": 379, "symmetry": "Ag", "relative_intensity": null, "raman_active": true, "kinetic_energy": "O 89%"}, {"frequency_cm-1": 380, "symmetry": "B1g", "relative_intensity": null, "raman_active": true, "kinetic_energy": "O 93%", "motion": "stretches Mg–O"}, {"frequency_cm-1": 383, "symmetry": "Ag", "relative_intensity": null, "raman_active": true, "kinetic_energy": "Mg 42%, Sn 37%, O 21%"}, {"frequency_cm-1": 390, "symmetry": "B2u (∥ b)", "relative_intensity": 5, "raman_active": false, "kinetic_energy": "O 89%"}, {"frequency_cm-1": 412, "symmetry": "B2u (∥ b)", "relative_intensity": 100, "raman_active": false, "kinetic_energy": "O 70%, Mg 18%", "motion": "stretches Mg–O and Sn–O"}, {"frequency_cm-1": 426, "symmetry": "B3g", "relative_intensity": null, "raman_active": true, "kinetic_energy": "O 94%", "motion": "stretches Sn–O"}, {"frequency_cm-1": 441, "symmetry": "Ag", "relative_intensity": null, "raman_active": true, "kinetic_energy": "O 92%", "motion": "stretches Sn–O"}, {"frequency_cm-1": 514, "symmetry": "B1u (∥ c)", "relative_intensity": 81, "raman_active": false, "kinetic_energy": "O 88%", "motion": "stretches Sn–O"}, {"frequency_cm-1": 550, "symmetry": "B3g", "relative_intensity": null, "raman_active": true, "kinetic_energy": "O 95%", "motion": "stretches Sn–O"}, {"frequency_cm-1": 583, "symmetry": "Ag", "relative_intensity": null, "raman_active": true, "kinetic_energy": "O 97%", "motion": "stretches Sn–O"}, {"frequency_cm-1": 585, "symmetry": "B1u (∥ c)", "relative_intensity": 19, "raman_active": false, "kinetic_energy": "O 98%", "motion": "stretches Sn–O"}, {"frequency_cm-1": 593, "symmetry": "Au", "relative_intensity": null, "raman_active": false, "kinetic_energy": "O 93%", "motion": "stretches Sn–O"}, {"frequency_cm-1": 602, "symmetry": "B3u (∥ a)", "relative_intensity": 88, "raman_active": false, "kinetic_energy": "O 94%", "motion": "stretches Sn–O"}, {"frequency_cm-1": 627, "symmetry": "B2u (∥ b)", "relative_intensity": 6, "raman_active": false, "kinetic_energy": "O 90%", "motion": "stretches Sn–O"}, {"frequency_cm-1": 644, "symmetry": "B3g", "relative_intensity": null, "raman_active": true, "kinetic_energy": "O 92%", "motion": "stretches Sn–O"}, {"frequency_cm-1": 672, "symmetry": "B1u (∥ c)", "relative_intensity": 8, "raman_active": false, "kinetic_energy": "O 94%", "motion": "stretches Sn–O and Mg–O"}, {"frequency_cm-1": 696, "symmetry": "B2u (∥ b)", "relative_intensity": 42, "raman_active": false, "kinetic_energy": "O 92%", "motion": "stretches Sn–O and Mg–O"}, {"frequency_cm-1": 706, "symmetry": "B2g", "relative_intensity": null, "raman_active": true, "kinetic_energy": "O 97%", "motion": "stretches Sn–O"}, {"frequency_cm-1": 708, "symmetry": "B1g", "relative_intensity": null, "raman_active": true, "kinetic_energy": "O 97%", "motion": "stretches Sn–O"}, {"frequency_cm-1": 752, "symmetry": "B3g", "relative_intensity": null, "raman_active": true, "kinetic_energy": "O 90%", "motion": "stretches Mg–O and Sn–O"}, {"frequency_cm-1": 754, "symmetry": "Ag", "relative_intensity": null, "raman_active": true, "kinetic_energy": "O 95%", "motion": "stretches Sn–O and Mg–O"}]}, "structure": {"cell": {"a": 3.941, "b": 10.319, "c": 10.214}, "sites": [["Mg", "4c", 0, 0.1877, 0.25], ["Sn", "8f", 0, 0.1356, 0.5666], ["O", "4c", 0, 0.7745, 0.25], ["O", "8f", 0, 0.0516, 0.1151], ["O", "8f", 0, 0.3059, 0.0642]], "relaxed_in": "r²SCAN", "starting_structure": "a calculated one from the Materials Project"}, "ground_state": {"method": "r²SCAN", "program": "dft", "energy_above_hull_meV_per_atom": 57, "magnetic_order": "none"}, "notes_on_the_results": {"notes": ["The second strongest line, at 602 cm⁻¹, is 88% as strong as the strongest, so a small error could make them change places.", "The Born charges, as means over directions and each element's atoms, are 2.09 for Mg, 3.98 for Sn and −2.01 for O. A line's dipole needn't follow from the mean Born charges, since their principal values run from −2.94 to −1.17 for O."]}, "run_times": {"this_property": ["r²SCAN DFPT Γ-point phonons, permittivity and Born charges with their ground state (16 atoms, 80 k-points, further k-points of its own for the field's response): 88 s on 4 vCPUs (Intel Xeon 6975P-C)."]}}